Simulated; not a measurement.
{"formula": "C2O2Cl4", "space_group": "P2_1/c", "property": "relaxed structure and formation energy", "method": {"name": "r²SCAN+rVV10", "program": "dft", "known_error": "On crystals of molecules or chains in our tests, it missed measured formation enthalpies by 0.07 eV per atom and volumes by 3% on average. Its competing phases and elements may have used any of our builds. Put on one zero, their energies agreed within 0.13 meV per atom in nine of ten, but about one magnetic run in fifty ended in another state."}, "notes": ["A learned potential took the relaxation's first steps, and DFT finished it. No distortion of lower symmetry was looked for, except any that an order of spins or orbitals brings, so the crystal may be unstable against one.", "The hull is built from a list of measured and predicted phases of these elements, in the same method. Most of those were relaxed by a learned potential and then loosely by DFT, which in a few left the potential's cell as it was.", "The cohesive energy is relative to free atoms, and not to free molecules.", "A label such as C1 counts that element's sites, in the structure's order.", "The formation energy is relative to graphite, O₂ molecules and Cl₂ molecules.", "In a crystal of molecules, the gap in r²SCAN+rVV10 was typically 35 to 45% narrower than by G₀W₀ in our tests."], "values": {"formation_energy_eV_per_atom": -0.623, "energy_above_hull_meV_per_atom": 91, "cohesive_energy_eV_per_atom": 3.92, "band_gap_eV": 5.14, "gap_is_direct": false, "least_direct_gap_eV": 5.16, "density_g_per_cm3": 2.07, "volume_Å3_per_atom": 19.81, "magnetic_order": "none", "dimensions_of_bonding": 0, "is_polar": false, "nearest_neighbours_Å": {"C–O": 1.19, "C–Cl": 1.73}, "neighbours": {"C1": "2 O at 1.19 and 1.36 Å (127° apart) and 1 Cl at 1.73 Å", "C2": "1 O at 1.42 Å and 3 Cl at 1.77 Å", "O1": "2 C at 1.36 and 1.42 Å (119° apart)", "O2": "1 C at 1.19 Å", "Cl1, Cl2, Cl3 and Cl4": "1 C at 1.73 to 1.77 Å"}, "lowest_mixture_of_other_formulas": [{"formula": "CCl4", "space_group": "C2/c", "share_of_atoms": 0.625, "formation_energy_eV_per_atom": -0.313, "structure_is_from": "the Materials Project"}, {"formula": "CO2", "space_group": "Pa-3", "share_of_atoms": 0.375, "formation_energy_eV_per_atom": -1.384, "structure_is_from": "the Materials Project"}], "energy_above_that_mixture_meV_per_atom": 91}, "measured": ["Measured at 150 K: a = 5.558 Å, b = 14.290 Å, c = 9.199 Å and β = 113.71° (Journal of Organic Chemistry, 2006; COD 4021652). The relaxed volume is 5.2% smaller. In the measured cell, the relaxed fractional coordinates put every atom within 0.09 Å of its measured place.", "Measured: volume 20.43 Å³/atom (diffraction)."], "structure": {"cell": {"a": 5.46, "b": 14.031, "c": 8.992, "beta": 113.01}, "sites": [["C", "4e", 0.06, 0.185, 0.4039], ["C", "4e", 0.1368, 0.5457, 0.2484], ["O", "4e", 0.0794, 0.0909, 0.3753], ["O", "4e", 0.1254, 0.7357, 0.1614], ["Cl", "4e", 0.0287, 0.073, 0.7476], ["Cl", "4e", 0.1951, 0.5983, 0.4377], ["Cl", "4e", 0.3575, 0.2797, 0.0537], ["Cl", "4e", 0.4258, 0.5482, 0.2048]], "relaxed_in": "r²SCAN+rVV10", "before_relaxation": {"source": "a measured one from the Crystallography Open Database", "space_group": "P2_1/c", "cell": {"a": 5.558, "b": 14.29, "c": 9.199, "beta": 113.71}, "sites": [["C", "4e", 0.0629, 0.1845, 0.4026], ["C", "4e", 0.1321, 0.5482, 0.2498], ["O", "4e", 0.0831, 0.0917, 0.3736], ["O", "4e", 0.1173, 0.7348, 0.1614], ["Cl", "4e", 0.0273, 0.0683, 0.7498], ["Cl", "4e", 0.1916, 0.6003, 0.4347], ["Cl", "4e", 0.3565, 0.2823, 0.0533], ["Cl", "4e", 0.4165, 0.5502, 0.2094]]}}, "notes_on_the_results": {"notes": ["Its volume ends 5% smaller than in the measured structure from which it began. The calculation leaves out thermal and zero-point expansion.", "Through its 2 O and 1 Cl, C1 shares a corner with 1 C (C–O–C 119°). Through its 1 O and 3 Cl, C2 shares a corner with 1 C (C–O–C 119°).", "The strongest bonds, judged by their lengths, form separate C₂O₂Cl₄ groups, and the shortest contact between those is O–Cl at 3.02 Å.", "An estimate puts this formula's other structure higher. It rests on a stored DFT result in the DFT code's r²SCAN, shifted by a fit to the scale of the DFT code's r²SCAN+rVV10. Only the shift depends on a structure that a learned potential relaxed.", "The relaxed crystal is itself among the listed phases, and the Materials Project or the COD lists a sample in its space group.", "No moments survive from a start with parallel spins.", "The band gap is indirect, from the zone-boundary point k = (0.5, 0, 0) to the zone-boundary point k = (0.5, 0, −0.5). The least direct gap lies at the zone-boundary point k = (0.5, 0, 0). Here k is in the reciprocal axes of the conventional cell."]}, "run_times": {"relaxation_and_ground_state": ["The learned potential PET-MAD, first guess at the structure, which DFT may not use (32 atoms): 17 s on 4 vCPUs (Intel Xeon).", "r²SCAN+rVV10 single point (32 atoms, 12 k-points, spin-polarised): 11 s on 16 vCPUs (AMD EPYC).", "r²SCAN+rVV10 relaxation, 2 runs (32 atoms): 17 s (72 k-points, 2 steps) and 36 s (12 k-points, 10 steps) on 16 vCPUs.", "r²SCAN+rVV10 single point with band energies, 2 runs (32 atoms, 16 k-points): 19 s (bands at 93 k-points) and 19 s (bands at 43 k-points) on 16 vCPUs.", "Together these used 28 vCPU-minutes."]}}